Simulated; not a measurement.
{"formula": "InGaP2", "space_group": "I-42d", "property": "point defect", "of": {"defect": "P vacancy"}, "method": {"name": "DD-RSH-CAM supercell at one k-point, with the atoms held where r²SCAN left them after a search in PBEsol, and corrected for its size", "program": "VASP 6.6.1, with our DFT code for the band gap and the permittivities, and pydefect 0.10.1 for the correction", "known_error": "Seven anion vacancies' levels were 0.2 eV from measured ones on average."}, "notes": ["Charges from +3 to −3 were calculated, in a supercell of 48 atoms whose images lie 10.6 Å apart. There, at one mean-value k-point, away from Γ, VASP relaxed 19 defect structures with PBEsol, and then, with r²SCAN, the best at each charge that the defect held. A relaxation stops, often at its first step in the second functional, once it is predicted to gain under 4 meV more in the first or 8 meV in the second, and that gain is counted. One that runs out of steps may have up to 50 meV left. The size correction (after Kumagai and Oba) uses a static permittivity of 12.1 to 12.2 by axis.", "The remaining notes are on the crystal's structure and ground state.", "The gap in r²SCAN is typically 20 to 30% too narrow, by our tests."], "caution": "Some of these results are doubtful; see the notes after them.", "values": {"host_band_gap_eV": 2.03, "stable_charges": [3, 1, -1, -2], "further_charges_may_be_stable": true, "transition_levels": [{"charges": "+3/+1", "above_valence_band_eV": 0.05, "below_conduction_band_eV": 1.98}, {"charges": "+1/-1", "above_valence_band_eV": 1.41, "below_conduction_band_eV": 0.62}, {"charges": "-1/-2", "above_valence_band_eV": 1.93, "below_conduction_band_eV": 0.11}]}, "structure": {"cell": {"a": 5.69, "c": 11.279}, "sites": [["In", "4a", 0, 0, 0], ["Ga", "4b", 0, 0, 0.5], ["P", "8d", 0.2771, 0.25, 0.125]], "relaxed_in": "r²SCAN", "starting_structure": "a calculated one from the Alexandria database"}, "ground_state": {"method": "r²SCAN", "program": "our DFT code", "energy_above_hull_meV_per_atom": 12, "magnetic_order": "none"}, "notes_on_the_results": {"notes": ["VASP then ran DD-RSH-CAM on seven of the defect's structures and on the perfect cell, with the atoms held. Those are the states that were stable in r²SCAN or might become so, and the hybrid hasn't tested any other charge. The valence-band top is the perfect cell's highest level, moved by r²SCAN's step from its k-point to the true top, and the gap of 2.0 eV is DD-RSH-CAM's by our DFT code. DD-RSH-CAM's share of exact exchange falls from 100% at short range to 10% at long range, which is the inverse of the crystal's electronic permittivity, and is half way between at 0.4 Å.", "As the Fermi level rises through the gap, the defect's charge goes from +3 to +1, then −1, then −2. (+3/+1) lies 0.05 eV above the valence-band top and 1.98 eV below the conduction-band bottom. It takes more than one electron at once (negative U), and there the charge +2 lies 0.18 eV higher. (+1/−1) lies 1.41 eV above the valence-band top and 0.62 eV below the conduction-band bottom. It takes more than one electron at once, but there the charge 0 lies 0.03 eV higher, so near that a negative U isn't shown. (−1/−2) lies 1.93 eV above the valence-band top and 0.11 eV below the conduction-band bottom.", "Counting from the valence-band top, the study from r²SCAN's energies, in HSE06's gap of 2.0 eV, has (+1/0) at 1.31 eV; (0/−1) at 1.34 eV; (−1/−2) at 1.75 eV. That puts (+1/0) 0.66 eV, (0/−1) 0.62 eV and (−1/−2) 0.21 eV below HSE06's conduction-band bottom.", "At a charge of +3, its 2 nearest Ga (at first 2.37 Å away) move about 0.55 Å outwards, and its 2 nearest In (at first 2.55 Å away) move about 0.5 Å outwards. At a charge of +1, its 2 nearest Ga (at first 2.37 Å away) move about 0.45 Å outwards, and its 2 nearest In (at first 2.55 Å away) move about 0.4 Å inwards. At a charge of −1, its 2 nearest Ga (at first 2.37 Å away) move about 0.35 Å inwards, and its 2 nearest In (at first 2.55 Å away) move about 0.3 Å inwards. At a charge of −2, with one unpaired electron and 36% of the atoms' spin on one Ga and one In, its 2 nearest Ga (at first 2.37 Å away) move about 0.2 Å inwards, and its 2 nearest In (at first 2.55 Å away) move about 0.55 Å inwards.", "That near the valence-band top, and at so high a charge, (+3/+1) may not lie in the gap at all, given the error of the correction for the cell's size. That near the conduction-band bottom, and at so high a charge, (−1/−2) may not lie in the gap at all, given the error of the correction for the cell's size.", "The remaining notes are on the crystal's structure and ground state.", "Learned potentials relaxed some other structures of this formula and put them higher, and DFT didn't calculate them, so one may still be lower."]}, "run_times": {"this_property": ["Our DFT code, r²SCAN DFPT permittivity and Born charges with their ground state (8 atoms, 75 k-points, 8×8×8 k-mesh for the density and further k-points of its own for the field's response): 63 s on 4 vCPUs (AMD EPYC).", "Our DFT code, RPA@r²SCAN dielectric matrix at one q-point with its ground state (8 atoms, 4 k-points, 762 empty bands, 150 eV screening cutoff): 12 s on 16 vCPUs (AMD EPYC).", "Our DFT code, DD-RSH-CAM single point (8 atoms, 75 k-points): 27 s on 16 vCPUs (AMD EPYC).", "Our DFT code, DD-RSH-CAM's screened stand-in single point with band energies (8 atoms, 75 k-points, bands at 3 k-points): 58 s on 16 vCPUs (AMD EPYC).", "Our DFT code, r²SCAN single point (8 atoms, 75 k-points): 7 s on 4 vCPUs (AMD EPYC).", "Our DFT code, HSE06 single point with band energies (8 atoms, 75 k-points, bands at 3 k-points): 41 s on 16 vCPUs (Intel Xeon).", "Our DFT code, r²SCAN single point with band energies (8 atoms, 5×5×5 k-mesh, bands at 4 k-points): 5 s on 4 vCPUs (AMD EPYC).", "Our DFT code, r²SCAN DFPT Γ-point phonons, permittivity and Born charges with their ground state (8 atoms, 75 k-points, 8×8×8 k-mesh for the density and further k-points of its own for the field's response): 34 s on 16 vCPUs (AMD EPYC).", "pydefect, finite-size charge corrections, 28 runs: 2 to 5 s each on 4 vCPUs, summing to 63 s.", "Its runs, timed or not, include those on the perfect crystal, and the semilocal search for the defect's structures."]}}